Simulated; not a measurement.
{"formula": "AgAlSe2", "space_group": "I-42d", "property": "effective masses", "method": {"name": "r²SCAN without spin–orbit coupling or phonons, as the bare bands' conductivity masses, averaged over each edge's carriers at 300 K", "program": "The DFT code and BoltzTraP2 26.3.1", "known_error": "In our tests against HSE06 with spin–orbit coupling, r²SCAN's mean masses were 8% off for the electrons of 12 semiconductors and 13% off for the holes of nine, which were mostly too light."}, "notes": ["A carrier's mass is the harmonic mean over directions.", "The distance to the next band is the least at one k-point, among the states within 0.1 eV of the edge.", "The remaining notes are on the crystal's structure and ground state.", "r²SCAN puts Cu's and Ag's filled d levels too high, so such a compound's gap is typically 0.6 to 1.1 eV too narrow, and can close."], "structure": {"cell": {"a": 6.001, "c": 10.935}, "sites": [["Ag", "4a", 0, 0, 0], ["Al", "4b", 0, 0, 0.5], ["Se", "8d", 0.2875, 0.25, 0.125]], "relaxed_in": "r²SCAN", "starting_structure": "a measured one from the Crystallography Open Database"}, "values": {"electron_mass_mₑ": 0.17, "electron_masses_by_direction_mₑ": {"in the ab plane": 0.18, "along c": 0.17}, "electron_density_of_states_mass_mₑ": 0.17, "effective_density_of_conduction_states_at_300_K_per_cm3": 1.7e+18, "conduction_bottom_at": "Γ", "distance_to_the_next_conduction_band_eV": 1.04, "hole_mass_mₑ": 1.3, "hole_masses_by_direction_mₑ": {"in the ab plane": 1.4, "along c": 0.99}, "hole_density_of_states_mass_mₑ": 1.7, "effective_density_of_valence_states_at_300_K_per_cm3": 5.5e+19, "valence_top_at": "Γ", "distance_to_the_next_valence_band_eV": 0.2}, "ground_state": {"method": "r²SCAN", "program": "dft", "energy_above_hull_meV_per_atom": 0, "magnetic_order": "none"}, "run_times": {"this_property": ["r²SCAN single point with band energies, 2 runs (8 atoms, 75 k-points): 8 s (bands at 30 k-points) and 37 s (bands at 93 k-points) on 4 vCPUs (AMD EPYC).", "r²SCAN single point with band energies, 4 runs (8 atoms, 75 k-points): from 14 s (bands at 153 k-points) to 31 s (bands at 320 k-points) on 16 vCPUs, summing to 86 s.", "BoltzTraP2, band interpolation and Boltzmann transport (8 atoms, 4 bands, 496 irreducible k-points): 12 s on 4 vCPUs (AMD EPYC).", "Together these used 27 vCPU-minutes."]}}